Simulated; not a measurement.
{"formula": "Y4CuZn", "space_group": "P4/mmm", "property": "magnetic moments under pressure", "method": {"name": "r²SCAN, from cells of slightly less and more volume with the shape and atoms relaxed, at 0 K", "program": "dft", "known_error": "In our tests of r²SCAN on three strongly magnetic metals, the net moment's fall with pressure was within 12% of the measured one in two of them, but three times too small in YFe₂, and in 29 crystals whose d ln m/d ln V was 1 or more, another meta-GGA found no magnetic order in half, and typically differed by a factor of two in the rest."}, "caution": "The crystal's structure or ground state is in some doubt; see the notes after the results.", "values": {"log_moment_slope_with_log_volume": -1.29, "hydrostatic_bulk_modulus_GPa": 54.2}, "structure": {"cell": {"a": 3.537, "c": 12.307}, "sites": [["Y", "2g", 0, 0, 0.3545], ["Y", "2h", 0.5, 0.5, 0.1368], ["Cu", "1a", 0, 0, 0], ["Zn", "1d", 0.5, 0.5, 0.5]], "relaxed_in": "r²SCAN", "starting_structure": "a calculated one from the Alexandria database"}, "ground_state": {"method": "r²SCAN", "program": "dft", "energy_above_hull_meV_per_atom": 43, "magnetic_order": "ferromagnetic", "kind_of_order_is_decided_in_this_method": false}, "notes_on_the_results": {"notes": ["With 2% less and more volume (steps of 0.02 in ln V), and the shape and atoms relaxed, in the same magnetic order, the pressure changes by +1.13 and −1.04 GPa, which is a bulk modulus of 54.2 GPa. Each 1% of volume changes a by 0.29% and c by 0.41%.", "The integral of the spin density's size, which is 0.38 μB per atom, changes by +2.21% when squeezed and by −2.96% when stretched, so d ln m/d ln V is −1.29. The net moment changes by +0.041 and −0.057 μB per formula unit.", "The remaining notes are on the crystal's structure and ground state.", "The magnetic order is undecided, since a rougher run with opposed spins, which are slight within the atomic spheres, ended near or below parallel spins and wasn't followed up. DFT often gives a metal weak moments that the real one lacks, so this one's may not be real."]}, "run_times": {"this_property": ["r²SCAN relaxation in a fixed cell, 5 runs (6 atoms, 588 k-points, spin-polarised): from 12 s (1 step) to 23 s (3 steps) on 16 vCPUs (AMD EPYC), summing to 90 s."]}}